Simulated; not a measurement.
{"formula": "BaRuIrP2", "space_group": "I-4m2", "property": "orbital make-up of the electronic states", "method": {"name": "r²SCAN, with Löwdin's projections of the states", "program": "our DFT code", "known_error": "In our tests on 61 crystals, our DFT code and VASP agreed within 0.05 eV on a centre and 1 point on a share nine times in ten, but another choice of orbitals often changes a share by 10 to 60% of itself, and typically moves a centre by 0.1 eV, or by 0.3 for an early metal's d and 0.7 for a metal's p."}, "notes": ["Our DFT code projects the states on free atoms' orbitals, made orthogonal by Löwdin's method, and our own script averages over energy, so counts and shares are approximate.", "A shell's centre is the mean energy of the middle 80% of its filled states, over all its element's atoms, and its marks are the means around their 10% and 90% points. Its count includes its share of the bonds, so a formally empty shell has one too.", "Energies are from the Fermi level, and states are counted down to −12 eV, or −17 for Ba 5p and P 3p. A shell may have gaps between its marks, so its centre is a mean and needn't be a level. Weight in a distant band can pull a mark far out, and the centre too.", "Densities of states are of both spins, and are converged to about 5%, except beside narrow peaks and in dips. Those at the Fermi level are averaged over about 0.1 eV, so beside a steep edge they take in its tail.", "The rest of the states lies in shells that aren't named, such as most elements' outer s, or in no orbital, as between the atoms. Most metals' empty p shells aren't projected on, so their neighbours' counts and shares take in part of that weight.", "The empty d shell of Ba is projected on for the shares, and not for the counts.", "The d shell of Ba is wide enough to take in part of the neighbours' states, so its weight at the Fermi level can be too high.", "These states are calculated without spin–orbit coupling, which would split Ba 5p and Ir 5d."], "structure": {"cell": {"a": 3.996, "c": 12.544}, "sites": [["Ba", "2a", 0, 0, 0], ["Ru", "2c", 0, 0.5, 0.25], ["Ir", "2d", 0, 0.5, 0.75], ["P", "4e", 0, 0, 0.3457]], "relaxed_in": "r²SCAN", "starting_structure": "a calculated one from the Open Quantum Materials Database"}, "values": {"filled_shells": {"Ba 5p": {"electrons_per_atom": 6.0, "centre_eV": -14.35, "lower_mark_eV": -14.8, "upper_mark_eV": -13.4}, "Ru 4d": {"electrons_per_atom": 7.4, "centre_eV": -3.22, "lower_mark_eV": -6.1, "upper_mark_eV": -1.3}, "Ir 5d": {"electrons_per_atom": 7.9, "centre_eV": -4.05, "lower_mark_eV": -6.5, "upper_mark_eV": -1.7}, "P 3p": {"electrons_per_atom": 3.7, "centre_eV": -4.87, "lower_mark_eV": -7.0, "upper_mark_eV": -1.6}}, "states_at_the_fermi_level_per_eV_per_atom": 0.33, "mean_states_per_eV_per_atom_in_ranges_from_the_fermi_level": {"−1.5 to 0 eV": 0.33, "−0.3 to 0 eV": 0.24, "0 to 0.3 eV": 0.45, "0 to 1.5 eV": 0.65}, "shares_at_the_fermi_level_percent": {"Ba 5d": 26, "P 3p": 24, "Ru 4d": 21, "Ir 5d": 14, "the rest": 16}, "states_at_the_fermi_level_per_eV_per_atom_of_its_element": {"Ba 5d": 0.42, "Ru 4d": 0.34, "Ir 5d": 0.23, "P 3p": 0.19}}, "ground_state": {"method": "r²SCAN", "program": "our DFT code", "energy_above_hull_meV_per_atom": 0, "magnetic_order": "none"}, "notes_on_the_results": {"notes": ["Within 1.5 eV of the Fermi level the density of states, per eV and atom and averaged over about 0.1 eV, is highest (1.10) at +1.30 eV. Within 1.5 eV of the Fermi level it is lowest (0.21) at −0.30 eV."]}, "run_times": {"this_property": ["Our DFT code, r²SCAN single point with density of states, 2 runs (5 atoms, 9×9×9 k-mesh, 17×17×17 k-mesh for the density of states): 37 to 52 s each on 4 vCPUs (AMD EPYC).", "Of these, the runs added for the analysis of the shells (methods run: r²SCAN) used 2.5 vCPU-minutes.", "Of these, the runs added for the analysis of the Fermi level (methods run: r²SCAN) used 3.5 vCPU-minutes.", "A calculation may also rest on runs that weren't added for it."]}}